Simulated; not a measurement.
{"material": "amorphous Sb₁₂Si₇Se₇₀.₅S₁₀.₅", "family": "chalcogenide glasses", "design": {"Ge": 0, "As": 0, "Sb": 12, "Si": 7, "Ga": 0, "chalcogens": {"Se": 87, "S": 13}}, "nominal_atomic_percent": {"Sb": 12, "Si": 7, "Se": 70.47, "S": 10.53}, "method": "Two learned potentials were used, both NEPs fitted to r²SCAN-D3. The second is the first, fitted further with 1,739 structures of Sb with S, Se or Te. The first cooled 16 melts of about 400 atoms from 1400 K at 0.5 K/ps in LAMMPS. The second cooled 16 melts of about 400 atoms from 1400 K at 0.5 K/ps in LAMMPS. The melts were cooled under 0.1 GPa, which was then released. The density and the number density are the first potential's, at 300 K, over the 16 of its glasses that stayed amorphous. The neighbours are the second's, at 300 K, over the 16 of its own that stayed amorphous, and its density is given apart, as that hasn't been compared with measurements. The mean coordination counts an atom's neighbours, which lie within 1.18 times the sum of the covalent radii. The neighbours are counted in the same way. The rest are means over small cells of about 82 atoms, which the second potential quenched faster, at its own density. r²SCAN-D3 in the DFT code relaxed the atoms without spin, with the volume held, and HSE06 was run on the result. A gap lies between a cell's highest filled and lowest empty levels at Γ. The gap without tail states leaves about four orbitals per hundred atoms out of each band. The formation energy is from the elements' crystals, with no correction. The quench is many orders of magnitude faster than any real melt's, and the glass has no hydrogen or pores, so a deposited film may be denser or lighter. This composition may crystallise or unmix when it is really melted. The potentials' structures are approximate, which can leave the gaps a little too narrow, and the second's haven't been compared with measurements. No glass with Sb and without Ge was compared with measurements. In such selenides the first potential has given Sb four Se at 2.72 Å, where measured Ge–Ga–Sb–Se glasses have three at 2.58 Å, so its network, and with it the density, may be an artefact.", "check_against_measurements": {"summary": "This method's density was compared with 44 bulk chalcogenide glasses. It was 5% low on average and 12% low at worst, and a change between any two was off by 4.4% (root mean square). Between like glasses of one series it did no better than keeping the volume of an atom constant. The error follows the composition, for a reason that is unchecked. Ge–As–Se glasses with at most 25% Ge and at least 60% Se were 6 to 10% too light and GeS₂ 12%, while selenides with 33 to 40% Ge were within 2%, glasses with Ga within about 3%, and tellurides 0 to 5% too light. The number density is the same quantity over the known mean mass, so it has the same errors. No deposited film was compared, and nor was any gap, formation energy or coordination number.", "properties": {"density": {"bar": "met", "least_change_taken_as_resolved": "13%"}, "number density": {"bar": "met", "least_change_taken_as_resolved": "13%"}}}, "density_g_per_cm3": {"mean": 4.053, "standard_error": 0.01}, "atoms_per_nm3": {"mean": 32.285, "standard_error": 0.083}, "mean_coordination": {"mean": 2.269, "standard_error": 0.002}, "formation_energy_ev_per_atom": {"mean": -0.106, "standard_error": 0.006}, "r2scan_gap_ev": null, "r2scan_gap_without_tail_states_ev": {"mean": 1.715, "standard_error": 0.033}, "hse06_gap_ev": null, "hse06_gap_without_tail_states_ev": {"mean": 2.276, "standard_error": 0.039}, "each_glass_density_g_per_cm3": [4.05, 4.067, 4.108, 4.053, 4.082, 4.08, 4.066, 3.962, 4.024, 4.113, 4.02, 4.051, 4.035, 3.994, 4.11, 4.041], "neighbours": {"Sb": {"S": {"number": 0.448, "distance_angstrom": 2.492}, "Se": {"number": 2.59, "distance_angstrom": 2.637}}, "Si": {"Si": {"number": 0.009, "distance_angstrom": 2.589}, "S": {"number": 1.618, "distance_angstrom": 2.143}, "Se": {"number": 2.382, "distance_angstrom": 2.282}}, "S": {"Sb": {"number": 0.511, "distance_angstrom": 2.492}, "Si": {"number": 1.077, "distance_angstrom": 2.143}, "S": {"number": 0.048, "distance_angstrom": 2.046}, "Se": {"number": 0.367, "distance_angstrom": 2.211}}, "Se": {"Sb": {"number": 0.441, "distance_angstrom": 2.637}, "Si": {"number": 0.237, "distance_angstrom": 2.282}, "S": {"number": 0.055, "distance_angstrom": 2.211}, "Se": {"number": 1.273, "distance_angstrom": 2.361}}}, "small_cells": {"asked": 6, "relaxed": 6, "with_hse06": 6, "whose_relaxation_ended_early": 0, "with_crystalline_order": 0}, "second_potentials_density_g_per_cm3": {"mean": 4.014, "standard_error": 0.006}, "notes_on_the_results": {"why_null": "Values of r2scan_gap_ev and hse06_gap_ev that aren't known to be sound are left out."}, "run_times": ["the first learned potential's quench at 0.5 K/ps in LAMMPS, 4 melts to a run, 4 runs (399 to 400 atoms): 6,161 to 6,963 s each on 4 vCPUs (AMD EPYC).", "the second learned potential's quench at 0.5 K/ps in LAMMPS, 16 melts to a run: 4,741 s on 16 vCPUs (AMD EPYC).", "the second learned potential's quench of small cells in LAMMPS, 6 cells to a run: 138 s on 8 vCPUs (Intel Xeon).", "r²SCAN-D3 relaxation of the atoms in the DFT code, 6 cells to a run: 1,174 s on 16 vCPUs (Intel Xeon).", "HSE06 single point, 6 cells to a run: 482 s on 16 vCPUs (Intel Xeon).", "r²SCAN-D3 single point, 6 cells to a run: 66 s on 16 vCPUs (Intel Xeon)."]}